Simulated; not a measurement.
{"formula": "TiV2O6", "space_group": "C2/m", "property": "relaxed structure and formation energy", "method": {"name": "r²SCAN+U (U = 1.4 eV on Ti and 1 eV on V)", "program": "dft", "known_error": "On oxides and halides with a U in our tests, it missed measured formation enthalpies by 0.03 eV per atom and volumes by 1% on average. Its competing phases and elements may have used any of our builds. Put on one zero, their energies agreed within 0.13 meV per atom in nine of ten, but about one magnetic run in fifty ended in another state."}, "notes": ["A learned potential took the relaxation's first steps, and DFT finished it. No distortion of lower symmetry was looked for, except any that an order of spins or orbitals brings, so the crystal may be unstable against one.", "The hull is built from a list of measured and predicted phases of these elements, in the same method. Most of those were relaxed by a learned potential and then loosely by DFT, which in a few left the potential's cell as it was.", "The energies of the metals with a U, and of O₂, F₂ and Cl₂, each have a shift that is fitted to measured formation enthalpies.", "A label such as O1 counts that element's sites, in the structure's order.", "The formation energy is relative to Ti's fitted energy, V's fitted energy and O₂'s fitted energy.", "Our list of phases has no other structure of this formula, so none was compared.", "Its gap is called direct or indirect in the zone of the magnetic cell, which is twice as large as the crystal's primitive cell and folds its bands.", "In our tests on six oxides and oxyhalides of Ti or V with one d electron, the gap in r²SCAN with a U was 0.1 to 0.7 eV too narrow in three, but about 0.8 too wide in the three whose measured gaps are only 0.1 to 0.2 eV.", "r²SCAN+U can choose the wrong magnetic order, or give one to a crystal that really has none.", "A U can give moments to a compound with one d electron that really has none, as it does the metal SrVO₃, and VO₂, whose ions really pair."], "caution": "Some of these results are doubtful; see the notes after them.", "values": {"formation_energy_eV_per_atom": -2.653, "energy_above_hull_meV_per_atom": 91, "band_gap_eV": 0.88, "gap_is_direct": false, "least_direct_gap_eV": 0.93, "density_g_per_cm3": 3.61, "volume_Å3_per_atom": 12.55, "magnetic_order": "antiferromagnetic", "kind_of_order_is_decided_in_this_method": false, "net_moment_μB_per_formula_unit": 0.0, "dimensions_of_bonding": 3, "is_polar": false, "nearest_neighbours_Å": {"V–O": 1.68, "Ti–O": 1.95}, "neighbours": {"Ti": "6 O (2 at 1.95 and 4 at 2.01 Å) [TiO₆ octahedron, angles 75 to 105°]", "V": "5 O at 1.68 to 2.02 Å [distorted VO₅ trigonal bipyramid]", "O1": "1 V at 1.68 Å and 1 Ti at 1.95 Å (V–O–Ti 174°)", "O2": "3 V (2 at 1.86 and 1 at 2.02 Å)", "O3": "1 V at 1.92 Å and 2 Ti at 2.01 Å"}, "shortest_distances_of_other_pairs_Å": {"V–V": 3.02, "Ti–Ti": 3.18, "Ti–V": 3.52}, "lowest_mixture_of_other_formulas": [{"formula": "VO2", "space_group": "P2_1/c", "share_of_atoms": 0.667, "formation_energy_eV_per_atom": -2.465, "structure_is_from": "our own calculations"}, {"formula": "TiO2", "space_group": "I4_1/amd", "share_of_atoms": 0.333, "formation_energy_eV_per_atom": -3.301, "structure_is_from": "the Materials Project"}], "energy_above_that_mixture_meV_per_atom": 91}, "structure": {"cell": {"a": 10.1, "b": 3.178, "c": 7.053, "beta": 93.46}, "sites": [["Ti", "2a", 0, 0, 0], ["V", "4i", 0.2683, 0, 0.682], ["O", "4i", 0.1384, 0, 0.819], ["O", "4i", 0.1728, 0, 0.4217], ["O", "4i", 0.4142, 0, 0.8699]], "relaxed_in": "r²SCAN+U (U = 1.4 eV on Ti and 1 eV on V)", "before_relaxation": {"source": "a calculated one from the Alexandria database", "space_group": "C2/m", "cell": {"a": 10.226, "b": 3.209, "c": 7.161, "beta": 92.85}, "sites": [["Ti", "2a", 0, 0, 0], ["V", "4i", 0.2707, 0, 0.6822], ["O", "4i", 0.1395, 0, 0.8234], ["O", "4i", 0.1702, 0, 0.4258], ["O", "4i", 0.416, 0, 0.8695]]}}, "notes_on_the_results": {"notes": ["Through its 6 O, Ti shares edges with 2 Ti, and corners with 6 V. Through its 5 O, V shares edges with 2 V, and corners with 3 Ti and 2 V (V–O–V 117°).", "The TiO₂ in the mixture lies 8 meV per atom below its usual form, which is in space group P4_2/mnm (COD 9001681).", "The magnetic order is undecided, since the lowest states are too close to rank with confidence.", "The gap depends on the order: in r²SCAN+U and on the same k-points, another state, with a net moment of 2.0 μB per formula unit, has a gap that is 0.22 eV narrower.", "Occupations of the d shells' natural orbitals, out of 1 for each spin, with U = 1.4 eV on Ti and 1 eV on V: Ti, 0.30, 0.28, 0.18, 0.16, 0.11 in both spins; V, majority 0.97, 0.32, 0.31, 0.27, 0.26 and minority 0.28, 0.26, 0.25, 0.21, 0.10.", "The electrons with a U may settle in several states, and this is the lowest that a search found in this cell."]}, "run_times": {"relaxation_and_ground_state": ["The learned potential PET-OMat, first guess at the structure, which DFT may not use (9 atoms): 10 s on 4 vCPUs (AMD EPYC).", "r²SCAN+U single point, 10 runs: from 8 s (9 atoms, 162 k-points, light settings) to 18 s (9 atoms, 240 k-points, spin-polarised, light settings) on 4 vCPUs (AMD EPYC), summing to 2.1 min.", "r²SCAN+U single point, 13 runs (spin-polarised): from 6 s (18 atoms, 81 k-points, light settings) to 22 s (36 atoms, 60 k-points, light settings) on 16 vCPUs (AMD EPYC), summing to 2.7 min.", "r²SCAN+U search for the lowest filling of the orbitals, 2 runs (spin-polarised, light settings): 7 s (9 atoms, 24 k-points) and 15 s (18 atoms, 15 k-points) on 4 vCPUs (AMD EPYC).", "r²SCAN+U relaxation (9 atoms, 162 k-points, spin-polarised, 8 steps): 12 s on 16 vCPUs (AMD EPYC).", "r²SCAN+U single point with band energies, 3 runs (18 atoms, 192 k-points, spin-polarised): from 18 s (bands at 15 k-points) to 26 s (bands at 178 k-points) on 16 vCPUs (AMD EPYC), summing to 67 s.", "Together these used 75 vCPU-minutes."]}}